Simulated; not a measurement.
{"formula": "Ba2Zn3Ge5", "space_group": "Ibam", "property": "orbital make-up of the electronic states", "method": {"name": "r²SCAN, with Löwdin's projections of the states", "program": "our DFT code", "known_error": "In our tests on 61 crystals, our DFT code and VASP agreed within 0.05 eV on a centre and 1 point on a share nine times in ten, but another choice of orbitals often changes a share by 10 to 60% of itself, and typically moves a centre by 0.1 eV, or by 0.3 for an early metal's d and 0.7 for a metal's p."}, "notes": ["Our DFT code projects the states on free atoms' orbitals, made orthogonal by Löwdin's method, and our own script averages over energy, so counts and shares are approximate.", "A shell's centre is the mean energy of the middle 80% of its filled states, over all its element's atoms, and its marks are the means around their 10% and 90% points. Its count includes its share of the bonds, so a formally empty shell has one too.", "In our tests against measurement (in arXiv:1505.05245 and arXiv:2007.11150), r²SCAN put the d states of Zn and Cd 1.6 to 3.2 eV too high.", "Energies are from the Fermi level, and states are counted down to −17 eV. A shell may have gaps between its marks, so its centre is a mean and needn't be a level. Weight in a distant band can pull a mark far out, and the centre too.", "Densities of states are of both spins, and are converged to about 5%, except beside narrow peaks and in dips. Those at the Fermi level are averaged over about 0.1 eV, so beside a steep edge they take in its tail.", "The rest of the states lies in shells that aren't named, such as most elements' outer s, or in no orbital, as between the atoms. Most metals' empty p shells aren't projected on, so their neighbours' counts and shares take in part of that weight.", "The empty d shell of Ba is projected on for the shares, and not for the counts.", "The d shell of Ba is wide enough to take in part of the neighbours' states, so its weight at the Fermi level can be too high.", "These states are calculated without spin–orbit coupling, which would split Ba 5p."], "structure": {"cell": {"a": 10.386, "b": 13.092, "c": 6.519}, "sites": [["Ba", "8j", 0.2483, 0.3746, 0], ["Zn", "4a", 0, 0, 0.25], ["Zn", "8j", 0.12, 0.6262, 0], ["Ge", "4b", 0.5, 0, 0.25], ["Ge", "8g", 0, 0.2442, 0.25], ["Ge", "8j", 0.1302, 0.1181, 0]], "relaxed_in": "r²SCAN", "starting_structure": "a calculated one from the Alexandria database"}, "values": {"filled_shells": {"Ba 5p": {"electrons_per_atom": 6.0, "centre_eV": -13.89, "lower_mark_eV": -14.1, "upper_mark_eV": -12.8}, "Zn 3d": {"electrons_per_atom": 10.0, "centre_eV": -7.66, "lower_mark_eV": -8.0, "upper_mark_eV": -7.3}, "Ge 4s": {"electrons_per_atom": 1.7, "centre_eV": -8.42, "lower_mark_eV": -11.0, "upper_mark_eV": -3.3}, "Ge 4p": {"electrons_per_atom": 3.4, "centre_eV": -3.04, "lower_mark_eV": -7.9, "upper_mark_eV": -0.8}}, "states_at_the_fermi_level_per_eV_per_atom": 0.28, "mean_states_per_eV_per_atom_in_ranges_from_the_fermi_level": {"−1.5 to 0 eV": 0.34, "−0.3 to 0 eV": 0.27, "0 to 0.3 eV": 0.26, "0 to 1.5 eV": 0.36}, "shares_at_the_fermi_level_percent": {"Ge 4p": 63, "Ba 5d": 14, "Ge 4s": 10, "Zn 3d": 1, "the rest": 12}, "states_at_the_fermi_level_per_eV_per_atom_of_its_element": {"Ba 5d": 0.2, "Zn 3d": 0.013, "Ge 4s": 0.058, "Ge 4p": 0.35}}, "ground_state": {"method": "r²SCAN", "program": "our DFT code", "energy_above_hull_meV_per_atom": 50, "magnetic_order": "none"}, "notes_on_the_results": {"notes": ["Within 1.5 eV of the Fermi level the density of states, per eV and atom and averaged over about 0.1 eV, is highest (0.55) at +1.45 eV. Within 1.5 eV of the Fermi level it is lowest (0.23) at +0.45 eV.", "The remaining notes are on the crystal's structure and ground state.", "By learned potentials' estimate, a mixture with Ba₄Zn₃Ge₂₀ (structure by analogy, space group Ama2), which is large and not calculated here, lies about 4 meV per atom below the lowest calculated mixture of competing phases. That is too little for an estimate to count, so the energy above the hull may be too low. The estimate rests on a structure that a learned potential relaxed, and DFT didn't."]}, "run_times": {"this_property": ["Our DFT code, r²SCAN single point with density of states, 2 runs (20 atoms, 7×7×7 k-mesh, 12×12×12 k-mesh for the density of states): 3.2 to 4.6 min each on 16 vCPUs.", "Of these, the runs added for the analysis of the shells (methods run: r²SCAN) used 51 vCPU-minutes.", "Of these, the runs added for the analysis of the Fermi level (methods run: r²SCAN) used 73 vCPU-minutes.", "A calculation may also rest on runs that weren't added for it."]}}